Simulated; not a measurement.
{"material": "amorphous Ge₄₆Si₁₇Se₃₇", "nominal_atomic_percent": {"Ge": 46.0, "Se": 37.0, "Si": 17.0}, "how_its_cells_were_made": "A learned potential (a NEP) cooled 6 melts of about 100 atoms (starting temperature 1200 K) at 0.7 K/ps, under 0.3 GPa, and another, PET-MAD, annealed them. VASP, in r²SCAN+rVV10 without spin, then relaxed each glass's atoms and volume at 0 K. The melts were cooled under a load, which was chosen to bring six trial glasses near their measured densities. So fast a quench leaves more disorder than a real glass has, and the composition may really crystallise or unmix.", "cell": "Number 6 of 6. One cell's values scatter about the glass's.", "atoms_in_the_cell": {"Ge": 46, "Se": 37, "Si": 17}, "structure": {"method": "A learned potential's quench, last relaxed in r²SCAN+rVV10 by our DFT code.", "cubic_cell_side_angstrom": 13.614, "positions_angstrom": {"Ge": [[7.11, 2.56, 0.33], [6.96, 11.73, 7.2], [1.05, 8.72, 8.9], [4.07, 7.34, 0.53], [7.55, 5.15, 5.59], [7.89, 0.37, 13.17], [9.51, 0.18, 5.07], [7.16, 12.42, 2.09], [12.05, 2.35, 3.29], [1.88, 0.55, 8.18], [5.6, 6.38, 2.21], [13.23, 13.36, 9.11], [12.03, 5.36, 12.76], [5.55, 11.83, 5.23], [11.86, 11.85, 4.79], [0.54, 6.21, 0.17], [8.83, 13.49, 7.55], [7.72, 9.3, 12.48], [10.16, 6.48, 8.12], [10.0, 11.71, 10.59], [7.2, 9.36, 8.11], [1.2, 6.88, 10.42], [2.69, 8.21, 2.46], [7.62, 1.79, 4.56], [5.13, 7.32, 10.46], [2.92, 10.32, 9.6], [10.31, 7.97, 10.07], [3.21, 11.63, 5.81], [1.27, 8.18, 6.5], [0.29, 7.59, 2.15], [3.28, 5.72, 10.86], [11.58, 12.94, 0.42], [8.53, 9.71, 10.18], [7.74, 6.82, 7.59], [5.22, 8.85, 12.47], [1.39, 10.15, 5.03], [11.23, 1.24, 12.38], [13.15, 5.12, 10.59], [10.71, 5.48, 3.52], [10.33, 3.53, 2.06], [5.87, 0.17, 3.77], [10.65, 7.35, 12.43], [0.27, 12.54, 3.42], [3.68, 1.29, 3.05], [2.88, 5.25, 13.35], [7.98, 3.2, 2.56]], "Se": [[10.75, 12.24, 8.29], [0.38, 12.03, 11.06], [11.11, 7.85, 6.43], [11.25, 9.88, 3.38], [8.53, 3.83, 12.39], [3.24, 0.02, 0.97], [4.74, 8.77, 8.55], [3.71, 0.82, 11.1], [13.48, 11.18, 6.61], [4.0, 4.93, 3.31], [9.5, 10.68, 13.54], [11.66, 1.41, 5.41], [8.03, 1.13, 9.54], [1.15, 2.71, 13.11], [8.35, 7.11, 13.11], [2.83, 6.32, 6.34], [12.21, 9.4, 9.32], [3.7, 10.61, 11.86], [3.8, 4.11, 9.12], [3.68, 10.43, 2.47], [7.58, 10.11, 2.57], [0.65, 11.25, 1.35], [7.03, 6.03, 9.75], [10.95, 2.7, 8.91], [5.47, 12.73, 8.83], [4.82, 3.43, 0.04], [5.7, 7.91, 4.52], [0.79, 8.19, 12.39], [6.34, 12.23, 13.44], [9.29, 0.09, 1.64], [6.47, 3.14, 6.25], [9.14, 7.15, 3.02], [9.86, 4.41, 5.54], [13.16, 0.77, 1.87], [0.32, 3.93, 3.37], [1.76, 1.54, 6.03], [13.31, 4.65, 6.94]], "Si": [[2.57, 2.3, 9.73], [7.56, 5.49, 3.17], [11.48, 9.49, 13.22], [3.34, 12.21, 8.11], [2.32, 13.47, 4.52], [0.66, 2.99, 10.88], [10.62, 3.44, 13.29], [13.03, 6.03, 3.78], [12.43, 1.64, 10.37], [9.3, 0.3, 11.24], [12.11, 10.7, 11.27], [5.6, 10.06, 3.67], [13.06, 6.73, 6.01], [3.29, 1.72, 13.14], [11.83, 4.77, 8.66], [12.69, 9.6, 1.67], [3.56, 6.92, 4.32]]}}, "density": {"method": "The volume that VASP's r²SCAN+rVV10 gave after the learned potential's quench.", "known_error": "It was about 4% under the measured density in 32 chalcogenide glasses and films.", "g_per_cm3": 4.44}, "thermal_conductivity": {"method": "Calculated by the harmonic theory of Allen and Feldman, in r²SCAN+rVV10 without spin, by our plane-wave PAW DFT code. That relaxed the cell's atoms again at its volume, to 0.003 eV/Å, and found its force constants by perturbation theory, at 300 eV and Γ. They were interpolated to 4×4×4 wavevectors. The long-ranged forces of the Born charges are left out in this cell, where the filled and empty levels at that k-point, which may be a defect's, lie within 0.5 eV, and the levels there are smeared by 0.05 eV. A mode's diffusivity sums its couplings to the others by the heat flux, and we gave that sum's delta function a Gaussian's standard deviation of 0.53 meV, which is four spacings of the lower half of the modes. The modes have Bose–Einstein statistics, and the structure is frozen at every temperature. Anharmonicity, the long free paths of sound waves, any electrons' heat and a film's interfaces are left out.", "known_error": "It usually reads low, and it failed its check on changes. For about 35 chalcogenide glasses and films at room temperature, it gave a median of about 0.75 of the measured value, and 0.6 to 1.15 for eight in ten. Most bulk selenides read about 0.7, as did Ge₂Sb₂Te₅, the best-measured film, while one laboratory's films and two Te-rich glasses mostly read high. It followed the changes among bulk Ge–Ga–Se glasses, but among like tellurides it did worse than assuming none. Other temperatures are unchecked, and many such glasses soften or crystallise below 600 K.", "at_300_k_w_per_m_k": 0.234, "along_x_y_and_z_at_300_k_w_per_m_k": [0.239, 0.23, 0.234], "by_temperature_w_per_m_k": {"100 K": 0.202, "150 K": 0.22, "200 K": 0.228, "250 K": 0.232, "300 K": 0.234, "400 K": 0.236, "500 K": 0.238, "600 K": 0.238}}, "run_times": ["r²SCAN+rVV10 relaxation, perturbation theory and Allen–Feldman sums in our DFT code (100 atoms): 633 s on 16 vCPUs (AMD EPYC)."]}